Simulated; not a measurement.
{"formula": "Cu2ZnSiSe2S2", "space_group": "C2", "property": "relaxed structure and formation energy", "method": {"name": "r²SCAN", "program": "dft", "known_error": "On compounds other than oxides and halides in our tests, it missed measured formation enthalpies by 0.06 eV per atom and volumes by 1.6% on average. Its competing phases and elements may have used any of our builds. Put on one zero, their energies agreed within 0.13 meV per atom in nine of ten, but about one magnetic run in fifty ended in another state."}, "notes": ["A learned potential took the relaxation's first steps, and DFT finished it. No distortion of lower symmetry was looked for, except any that an order of spins or orbitals brings, so the crystal may be unstable against one.", "The hull is built from a list of measured and predicted phases of these elements, in the same method. Most of those were relaxed by a learned potential and then loosely by DFT, which in a few left the potential's cell as it was.", "In our tests the cohesive energies of 22 transition metals missed by 0.4 eV per atom on average, and a compound carries its elements' errors in proportion.", "The formation energy is relative to fcc Cu, hcp Zn, diamond Si, trigonal Se and orthorhombic S₈.", "Our list of phases has no other structure of this formula, so none was compared.", "r²SCAN puts Cu's and Ag's filled d levels too high, so such a compound's gap is typically 0.6 to 1.1 eV too narrow, and can close."], "values": {"formation_energy_eV_per_atom": -0.576, "energy_above_hull_meV_per_atom": 10, "cohesive_energy_eV_per_atom": 3.69, "band_gap_eV": 1.24, "gap_is_direct": true, "least_direct_gap_eV": 1.24, "density_g_per_cm3": 4.73, "volume_Å3_per_atom": 19.43, "magnetic_order": "none", "dimensions_of_bonding": 3, "is_polar": true, "nearest_neighbours_Å": {"Si–S": 2.16, "Cu–S": 2.27, "Si–Se": 2.3, "Zn–S": 2.37}, "neighbours": {"Cu": "2 S at 2.27 Å and 2 Se at 2.41 and 2.42 Å [CuS₂Se₂ tetrahedron, angles 102 to 117°]", "Zn": "2 S at 2.37 Å and 2 Se at 2.47 Å [ZnS₂Se₂ tetrahedron, angles 106 to 113°]", "Si": "2 S at 2.16 Å and 2 Se at 2.30 Å [SiS₂Se₂ tetrahedron, angles 106 to 113°]", "Se": "1 Si at 2.30 Å, 2 Cu at 2.41 and 2.42 Å and 1 Zn at 2.47 Å", "S": "1 Si at 2.16 Å, 2 Cu at 2.27 Å and 1 Zn at 2.37 Å"}, "shortest_distances_of_other_pairs_Å": {"Cu–Cu": 3.57, "Cu–Si": 3.68, "Zn–Si": 3.71, "Cu–Zn": 3.71}, "lowest_mixture_of_other_formulas": [{"formula": "Cu2ZnSiS4", "space_group": "Pc", "share_of_atoms": 0.5, "formation_energy_eV_per_atom": -0.68, "structure_is_from": "the Materials Project"}, {"formula": "Cu3SiSe4", "space_group": "I-42m", "share_of_atoms": 0.286, "formation_energy_eV_per_atom": -0.36, "structure_is_from": "OQMD"}, {"formula": "ZnSe", "space_group": "F-43m", "share_of_atoms": 0.125, "formation_energy_eV_per_atom": -0.851, "structure_is_from": "the Materials Project"}, {"formula": "SiSe2", "space_group": "P2_1/c", "share_of_atoms": 0.067, "formation_energy_eV_per_atom": -0.526, "structure_is_by_analogy": true}, {"formula": "Cu4Si", "space_group": "P2_13", "share_of_atoms": 0.022, "formation_energy_eV_per_atom": -0.081, "structure_is_from": "our own calculations"}], "energy_above_that_mixture_meV_per_atom": 10}, "structure": {"cell": {"a": 12.006, "b": 5.363, "c": 5.373, "beta": 116.04}, "sites": [["Cu", "4c", 0.2502, 0, 0.2811], ["Zn", "2a", 0, 0.4911, 0], ["Si", "2b", 0, 0.0148, 0.5], ["Se", "4c", 0.1277, 0.7682, 0.8631], ["S", "4c", 0.1204, 0.2381, 0.3859]], "relaxed_in": "r²SCAN", "before_relaxation": {"source": "a calculated one from the Open Quantum Materials Database", "space_group": "C2", "cell": {"a": 12.083, "b": 5.404, "c": 5.416, "beta": 116.11}, "sites": [["Cu", "4c", 0.2499, 0, 0.2801], ["Zn", "2a", 0, 0.4893, 0], ["Si", "2b", 0, 0.0126, 0.5], ["Se", "4c", 0.1287, 0.7665, 0.865], ["S", "4c", 0.1205, 0.2369, 0.3869]]}}, "notes_on_the_results": {"notes": ["Through its 2 Se and 2 S, Cu shares corners with 4 Cu (Cu–S/Se–Cu 104 to 113°), 4 Zn and 4 Si. Through its 2 Se and 2 S, Zn shares corners with 8 Cu and 4 Si. Through its 2 Se and 2 S, Si shares corners with 8 Cu and 4 Zn.", "The SiSe₂ in the mixture lies 9 meV per atom below a measured form, which is in space group Ibam (COD 2107125).", "No moments survive from a start with parallel spins.", "The band gap is direct, at Γ."]}, "run_times": {"relaxation_and_ground_state": ["The learned potential PET-MAD, first guess at the structure, which DFT may not use (8 atoms): 10 s on 4 vCPUs (Intel Xeon).", "r²SCAN single point, 2 runs (8 atoms): 21 s (60 k-points, spin-polarised) and 34 s (240 k-points) on 4 vCPUs (Intel Xeon).", "r²SCAN relaxation (8 atoms, 60 k-points, 6 steps): 23 s on 4 vCPUs (Intel Xeon 6975P-C).", "r²SCAN single point with band energies, 2 runs (8 atoms, 60 k-points): 10 s (bands at 5 k-points) and 25 s (bands at 110 k-points) on 4 vCPUs (Intel Xeon).", "Together these used 8.2 vCPU-minutes."]}}